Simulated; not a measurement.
{"material": "amorphous Si₀.₉Ti₀.₁O₁.₇₁N₀.₁₉ on Si₃Ge", "family": "amorphous insulators on silicon, germanium and other cubic channels", "design": {"channel": "Si3Ge", "host": "Si", "guest": "Ti", "share": 0.1, "nitrogen": 0.1}, "what": "band alignment of amorphous Si₀.₉Ti₀.₁O₁.₇₁N₀.₁₉ and Si₃Ge(001), as the mean of 10 stacks", "method": "A stack is periodic, with two abrupt interfaces on Si₃Ge(001), and has no native oxide, interlayer, hydrogen or fixed charge. The insulator has just enough extra anions to take the electrons of the faces' cut bonds. The channel is an unstrained, ordered cell of eight atoms, and not a random alloy. The insulator was melted and quenched between the faces by the learned potential PET-MAD, with every mass set to 25 u, under restraints that keep the channel whole, its back bonds free of anions, the anions apart and the film unpolarised. Then r²SCAN relaxed it for up to about eight steps at one k-point, with the channel's inner planes held, and lined up the two sides by the potentials at their atoms. The insulator's edges are medians over 6 cells of the glass alone, which PET-MAD quenched and r²SCAN relaxed. They are from PBE0 with 1/ε∞ of exact exchange, in one snapshot of PET-MAD's zero-point and 300 K vibrations. The channel's edges are HSE06's at r²SCAN's lattice, with the valence edge raised as spin–orbit coupling raises r²SCAN's. The code is our DFT code, but for the channel's lattice and spin–orbit shift and the glass's ε∞, which are VASP's. The optical permittivity is from r²SCAN in VASP.", "check_against_measurements": {"summary": "This method failed its check, against internal photoemission from one group on 12 channels and photoemission from seven groups on silicon. Between channels, a change in the insulator's conduction edge over the channel's valence edge was 0.68 eV off (root mean square), where 0.5 was allowed and predicting no change gives 0.70. A change of insulator was 0.69 eV off for electrons, against 0.64, and 0.87 for holes, against 0.92. Without silica, both were about twice as far off as predicting no change. Against internal photoemission, the conduction edges of insulators other than silica lay 0.5 eV too low on silicon, on average, and 0.5 eV too high on germanium. Barriers for holes were 0.7 eV too high on average, and Al₂O₃'s and HfO₂'s on silicon 0.9 to 2.3 eV too high. Nine of the alloy channels weren't compared, SiGe among them. The channel's gap, which the barrier for electrons subtracts, is unchecked, as are the density, the permittivity and the bonds.", "properties": {}}, "caveats": ["The potential feels no long-range field, and it sets where the ions near the interface end up, and so the interface's dipole. Melting eight pairs again in r²SCAN moved their mean barriers by up to 0.7 eV, and the standard errors leave that out.", "A stack has a gap if r²SCAN gives it over 0.3 eV at its one k-point. The others are averaged in, and the mean is unsound if they are the majority.", "By our own rule, a cell is partly crystallised if its cations' strongest Bragg peak is over half a perfect crystal's. Glassy ones have 0.15 to 0.4 of it, and some lie between.", "The hybrid's gaps of these glasses can miss those of real films by about 2 eV either way. Silica's is 9.9 eV against a measured 8.9 (Afanas'ev and Stesmans, 2000)."], "against_photoemission": "This very pair wasn't compared. In the check's SiO₂ on Si, the insulator's conduction edge over the channel's valence edge is 0.11 eV below the median of 3 series of measurements (whose values span 0.2 eV), and the barrier for holes is 1.13 eV above the median of 5 series of measurements (whose values span 0.5 eV). Nitrogen moves the valence edge, and this design may miss by another amount.", "percent_of_stacks_with_a_gap": 40.0, "channel_gap_ev": 0.915, "values": {"electron_barrier_ev": null, "hole_barrier_ev": null, "insulator_gap_ev": 7.404, "density_g_cm3": 2.327, "optical_permittivity": 2.421}, "standard_errors_of_sampling": {"electron_barrier_ev": 0.292, "hole_barrier_ev": 0.296, "insulator_gap_ev": 0.235, "density_g_cm3": 0.036, "optical_permittivity": 0.031}, "standard_deviation_between_stacks_ev": 0.764, "with_the_glass_edges_from": {"r2scan": {"electron_barrier_ev": null, "hole_barrier_ev": null}, "hse06": {"electron_barrier_ev": null, "hole_barrier_ev": null}, "dielectric_dependent_pbe0_at_rest": {"electron_barrier_ev": null, "hole_barrier_ev": null}}, "partly_crystallised_but_counted_with_the_rest": {"stacks": "0 of 10", "cells_of_the_glass": "0 of 6"}, "definitions": "The barrier for holes is the channel's valence edge less the insulator's, and that for electrons is the insulator's conduction edge less the channel's. By our own rule, the glass's valence edge passes over one filled level for every 20 anions, which in oxides usually puts it 0.2 to 0.7 eV under the highest, and with nitrogen can put it further. Its conduction edge passes over up to as many empty levels that are spread over fewer than ten atoms.", "notes_on_the_results": {"why_null": "Most of this design's stacks have no gap, so charge can cross their interfaces and pin the line-up. The mean barriers are left null, as are those of each stack with no gap."}, "run_times": ["r²SCAN and HSE06 on the channel's crystal in our DFT code (8 atoms): 120 s on 16 vCPUs (Intel Xeon).", "melt, quench and vibrations of the glass with PET-MAD, 6 runs (116 atoms): 2,760 to 3,113 s each on 4 vCPUs (AMD EPYC).", "r²SCAN relaxation of the glass in our DFT code, 6 runs (116 atoms): 142 to 260 s each on 16 vCPUs (AMD EPYC).", "levels of the glass in our DFT code, once with HSE06 and twice with dielectric-dependent PBE0, 6 runs (116 atoms): 180 to 379 s each on 16 vCPUs (AMD EPYC, Intel Xeon).", "melt and quench of the insulator on the channel with PET-MAD, 10 runs (237 atoms): 1,111 to 1,862 s each on 16 vCPUs (AMD EPYC).", "r²SCAN relaxation of the stack in our DFT code, 10 runs (237 atoms): 158 to 699 s each on 16 vCPUs (AMD EPYC, Intel Xeon)."]}